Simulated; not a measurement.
{"formula": "Ca2MgZn3", "space_group": "P6_3/mmc", "property": "plasma frequency and Fermi velocity", "method": {"name": "r²SCAN", "program": "The DFT code and BoltzTraP2 26.3.1", "known_error": "In our tests on 28 metals, its plasma frequencies missed the measured ones by 13% in the median and were mostly too high, most of all in the magnets Fe and FeSn, at 1.7 and 2.6 times the measured."}, "notes": ["BoltzTraP2 interpolated the bands from 3000 irreducible k-points. The sums over the Fermi surface are at 300 K, without spin–orbit coupling. The plasma frequency is Drude's, unscreened. All electrons are taken to have one mean free path λ, which isn't calculated. Correlations that make electrons heavier are left out."], "structure": {"cell": {"a": 5.718, "c": 9.129}, "sites": [["Ca", "4f", "1/3", "2/3", 0.0647], ["Mg", "2a", 0, 0, 0], ["Zn", "6h", 0.8258, 0.6516, 0.25]], "relaxed_in": "r²SCAN", "starting_structure": "a calculated one from the Alexandria database"}, "values": {"plasma_frequency_eV": 4.77, "rms_fermi_velocity_1e5_m_per_s": 5.97, "resistivity_times_mean_free_path_1e-16_ohm_m2": 13.9, "lowest_plasma_frequency_eV": 4.39, "highest_plasma_frequency_eV": 4.95, "resistivity_times_mean_free_path_along_best_axis_1e-16_ohm_m2": 13.5, "resistivity_times_mean_free_path_along_worst_axis_1e-16_ohm_m2": 14.9}, "ground_state": {"method": "r²SCAN", "program": "dft", "energy_above_hull_meV_per_atom": 44, "magnetic_order": "none"}, "notes_on_the_results": {"notes": ["The plasma frequency is 4.95 eV in the ab plane and 4.39 along c, with a root mean square of 4.77. On their own k-mesh, these sums have 0.53 states per eV and atom at the Fermi level.", "The resistivity times λ is 13.5 × 10⁻¹⁶ Ω m² in the ab plane and 14.9 along c, with a harmonic mean of 13.9."]}, "run_times": {"this_property": ["r²SCAN single point with band energies (12 atoms, 245 k-points, bands at 30 k-points): 18 s on 4 vCPUs (AMD EPYC).", "r²SCAN single point with band energies, 11 runs (12 atoms, 245 k-points): from 11 s (bands at 95 k-points) to 43 s (bands at 1,500 k-points) on 16 vCPUs (AMD EPYC), summing to 4.0 min.", "BoltzTraP2, band interpolation and Boltzmann transport, 6 runs (12 atoms, 7 bands): from 5 s (30 irreducible k-points) to 88 s (3,000 irreducible k-points) on 4 vCPUs (AMD EPYC), summing to 2.3 min.", "Together these used 74 vCPU-minutes."]}}